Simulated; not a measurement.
{"formula": "Sc2Co3Rh", "space_group": "P6_3/mmc", "property": "Bader charges", "method": {"name": "r²SCAN, with Bader's analysis of the density", "program": "our DFT code", "known_error": "In our tests on over 100 crystals, our DFT code's and VASP's mean charges of an element differed by 0.01 e in the median, and by about 0.3 e at most, in perchlorates, where our DFT code's match a calculation with all the electrons."}, "notes": ["A Bader charge is not an oxidation state: in a salt it's usually smaller, and in an alloy it also counts how the atoms share the space.", "Our own script averages the atoms' charges, and gives any maximum of the density on a bond between two like atoms of a non-metal or metalloid to those atoms.", "Electrons between the atoms, as in an electride, count as an atom's unless the density has a maximum there.", "The remaining notes are on the crystal's structure and ground state.", "r²SCAN puts the magnetic metals Cr, Fe and Co too low in energy beside many of their compounds, so one that has been made can seem unstable, most of all where that element is among its competing phases.", "r²SCAN can give a metal moments that are too large, or that the real one lacks, and can choose the wrong order."], "values": {"mean_charges_e": {"Sc": 1.52, "Co": -0.56, "Rh": -1.36}, "mean_basin_volumes_Å3": {"Sc": 10.7, "Co": 14.8, "Rh": 20.5}}, "structure": {"cell": {"a": 4.81, "c": 8.597}, "sites": [["Sc", "4f", "1/3", "2/3", 0.0723], ["Co", "6h", 0.8293, 0.6586, 0.25], ["Rh", "2a", 0, 0, 0]], "relaxed_in": "r²SCAN", "starting_structure": "a calculated one from the Alexandria database"}, "ground_state": {"method": "r²SCAN", "program": "our DFT code", "energy_above_hull_meV_per_atom": 61, "magnetic_order": "antiferromagnetic"}, "run_times": {"this_property": ["Our DFT code, r²SCAN single point with Bader charges (12 atoms, 600 k-points, spin-polarised): 28 s on 16 vCPUs (AMD EPYC)."]}}